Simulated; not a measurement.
{"conductor": "MoSi2 (C11b)", "space_group": "I4/mmm (139)", "shape": "a free-standing wire along [100]", "atoms_in_the_bare_cut's_repeat": "Mo7Si14", "nominal_diameter_nm_at_r²SCAN's_lattice": 1.06, "series": ["The wires of MoSi2 (C11b) along [100]"], "about": "The ballistic conductance counts the channels that are open along the current, with the atoms at rest. It's the most that this perfect periodic structure could pass, with ideal contacts, and isn't a resistivity: a real line conducts far less once it's longer than a mean free path, and roughness can scatter its surface's states most.", "method": "Plane-wave PAW DFT in VASP, in r²SCAN, PBEsol, RPBE and PBEsol+SOC, at 450 eV, with the datasets Si and Mo_pv, about 11 Å of vacuum and no dipole correction. The structure is r²SCAN's, and in PBEsol and RPBE it's scaled evenly to that method's own bulk volume, without being relaxed again. PBEsol+SOC adds spin–orbit coupling to PBEsol's converged potential, without further self-consistency. The self-consistent run, which gives the work function, has a Gaussian smearing of 0.06 eV, and k-points that span 60 Å or more. In its fixed potential we took the bands and their slopes at 75 k-points in r²SCAN, on a mesh that is 3 times as fine near the Fermi level. Our own script then continued each level linearly across its cell of that mesh, found the chemical potential at 300 K, and averaged the number of open channels over the electrons' energies. The bulk's values are calculated likewise, along the same direction. The nominal diameter and cross-section are those of a cylinder that holds the conductor's atoms at the bulk's mean volume for an atom. The excess energy is at 0 K, over as much of the bulk crystal as its atoms make. 1 fΩ m² is 10⁻¹⁵ Ω m², and one quantum is 77.5 µS.", "structure_found_by": "Of the round cuts of about this diameter through the crystal, we took the one that breaks the fewest bonds for its girth and keeps near the formula, by a count of bonds and not by DFT. It keeps r²SCAN's bulk lattice along its axis, in the shortest repeat. PBEsol relaxed all its atoms, both as cut and from a shaken start with no symmetry. The shaken one ended no lower, to within 7 meV, so r²SCAN then relaxed the other. Longer repeats and other packings weren't searched, so it needn't be the lowest form, and a real wire might reconstruct or break up. r²SCAN's relaxation has 0.1 eV of smearing, and k-points that span 40 Å or more. With those it also tried a start with parallel moments and one with mixed signs. The cell is 0.011 eV lower with moments, so it was relaxed again with them, and the other methods start from those. Each method's final run also started from larger moments, whose state is taken, with no further relaxation, if it's over 3 meV lower. r²SCAN was also searched again with its final run's settings, from parallel and mixed moments, and the lowest settled state is taken if it's over 3 meV lower, in that method alone and with no further relaxation. Another magnetic order may be lower still.", "tests": "Our sums gave free electrons' exact conductance within 1% in one, two and three dimensions, but they can miscount at a node or a small gap, usually upwards, unless the mesh there is very fine. Several metals' bulk conductances are within about 1% of those that a second code, our DFT code, gave by another method, and CoSi's and CuAl2's within 3%. A finer mesh moved most tested bulks' by at most about 1%. In six wires, of Cu, Ru, Mo, NiAl, CoSi and NbAs, a cutoff of 600 eV, 5 Å more vacuum or denser k-points in the self-consistent run moved r²SCAN's conductance by at most 1.3%, its excess energy by 0.2% and its work function by 0.09 eV (2%). Two other settings matter more. ", "lab_check": "The conductance hasn't been checked against measurements. The work functions missed our check, on 24 clean faces of ten elements, in films of 1.5 nm or more, against Derry, Kern and Worth's recommended values (as arXiv:1902.07811 quotes them). On average r²SCAN's were 0.28 eV (5.9%) off, PBEsol's 0.20 eV (4.2%) and RPBE's 0.41 eV (8.7%), mostly too low, where our mark was 5%. Their changes between faces were 38 to 43% off, against a mark of 35%, though about 89% had the right sign.", "doubts": ["Some of these results are doubtful; see the notes after them."], "results": {"r²SCAN": {"ballistic_conductance_along": {"[100]": {"in_quanta_of_2e2_over_h": 4.23, "per_area_of_the_cross_section_per_fOhm_m2": 0.374, "the_bulk's_per_fOhm_m2": 0.108, "over_the_bulk's": 3.45, "quanta_with_the_chemical_potential_shifted_by_eV": {"-0.2": 6.13, "-0.1": 5.68, "+0.1": 5.98, "+0.2": 6.17}, "percent_in_the_up_spin": 52, "conductivity_over_the_bulk's_if_all_states_had_one_lifetime": 2.29}}, "density_of_states_at_the_chemical_potential_per_eV_and_atom_of_the_conductor": 0.319, "the_bulk's_density_of_states": 0.0679, "work_function_eV": 4.73, "excess_energy_eV_per_atom": 0.795, "excess_energy_per_nominal_surface_J_m2": 2.51, "moments_in_the_atoms'_spheres_muB": {"least": -0.02, "most": 0.76, "sum": 0.93}}, "PBEsol": {"lengths_scaled_by": 0.9975, "ballistic_conductance_along": {"[100]": {"in_quanta_of_2e2_over_h": 5.92, "per_area_of_the_cross_section_per_fOhm_m2": 0.526, "the_bulk's_per_fOhm_m2": 0.118, "over_the_bulk's": 4.47, "quanta_with_the_chemical_potential_shifted_by_eV": {"-0.2": 8.4, "-0.1": 7.57, "+0.1": 5.42, "+0.2": 5.57}, "conductivity_over_the_bulk's_if_all_states_had_one_lifetime": 2.65}}, "density_of_states_at_the_chemical_potential_per_eV_and_atom_of_the_conductor": 0.486, "the_bulk's_density_of_states": 0.0801, "work_function_eV": 4.74, "excess_energy_eV_per_atom": 0.846, "excess_energy_per_nominal_surface_J_m2": 2.69, "moments_in_the_atoms'_spheres_muB": "none"}, "RPBE": {"lengths_scaled_by": 1.0085, "ballistic_conductance_along": {"[100]": {"in_quanta_of_2e2_over_h": 5.65, "per_area_of_the_cross_section_per_fOhm_m2": 0.491, "the_bulk's_per_fOhm_m2": 0.112, "over_the_bulk's": 4.4, "quanta_with_the_chemical_potential_shifted_by_eV": {"-0.2": 7.99, "-0.1": 7.66, "+0.1": 5.41, "+0.2": 6.06}, "percent_in_the_up_spin": 46, "conductivity_over_the_bulk's_if_all_states_had_one_lifetime": 2.63}}, "density_of_states_at_the_chemical_potential_per_eV_and_atom_of_the_conductor": 0.491, "the_bulk's_density_of_states": 0.0802, "work_function_eV": 4.6, "excess_energy_eV_per_atom": 0.701, "excess_energy_per_nominal_surface_J_m2": 2.18, "moments_in_the_atoms'_spheres_muB": {"least": 0.0, "most": 0.09, "sum": 0.11}}, "PBEsol+SOC": {"lengths_scaled_by": 0.9975, "ballistic_conductance_along": {"[100]": {"in_quanta_of_2e2_over_h": 5.58, "per_area_of_the_cross_section_per_fOhm_m2": 0.495, "the_bulk's_per_fOhm_m2": 0.117, "over_the_bulk's": 4.23, "quanta_with_the_chemical_potential_shifted_by_eV": {"-0.2": 7.41, "-0.1": 7.39, "+0.1": 5.41, "+0.2": 5.66}, "conductivity_over_the_bulk's_if_all_states_had_one_lifetime": 2.46}}, "density_of_states_at_the_chemical_potential_per_eV_and_atom_of_the_conductor": 0.484, "the_bulk's_density_of_states": 0.08}}, "agreement_on_the_conductance_per_area": {"[100]": {"range_across_methods_as_percent_of_their_mean": 32, "it_is": "above the bulk's in every method"}}, "inside_the_wire": {"about": "In r²SCAN. The shares of the conductance along [100] weigh each state by its projections on the atoms' spheres, which favour d orbitals.", "a_bond_joins_atoms_of_the_ideal_cut_within_A": 3.13, "percent_of_the_bulk's_bonds_lost": 25, "mean_change_in_a_bond's_length_percent": -1.6, "widest_distance_across_between_nuclei_A": 10.1, "percent_of_atoms_that_lost_a_bond": 62, "percent_of_the_conductance_on_those": 83}, "structure_in_r²SCAN": {"repeat_A": [[3.2033, 0.0, 0.0]], "currents'_directions": {"[100]": [1.0, 0.0, 0.0]}, "atoms_A": [["Mo", 0.0, 4.854, 9.266], ["Si", 1.602, 6.47, 7.972], ["Si", 1.602, 6.47, 10.561], ["Si", 1.602, 3.234, 7.956], ["Si", 1.602, 3.234, 10.577], ["Si", 0.0, 4.883, 6.707], ["Si", 0.0, 4.883, 11.826], ["Mo", 0.0, 8.013, 9.267], ["Mo", 0.0, 1.798, 9.266], ["Si", 0.0, 8.003, 6.71], ["Si", 0.0, 8.003, 11.823], ["Mo", 1.602, 6.453, 5.455], ["Mo", 1.602, 6.453, 13.078], ["Mo", 1.602, 3.354, 5.404], ["Mo", 1.602, 3.354, 13.129], ["Si", 0.0, 1.825, 6.676], ["Si", 0.0, 1.825, 11.857], ["Si", 1.602, 9.708, 8.013], ["Si", 1.602, 9.708, 10.52], ["Si", 0.0, 4.912, 4.234], ["Si", 0.0, 4.912, 14.299]], "their_moments_muB": [0.09, 0.0, 0.0, -0.02, -0.02, 0.0, 0.0, -0.01, 0.74, 0.0, 0.0, 0.02, 0.02, 0.08, 0.08, -0.01, -0.01, 0.0, 0.0, 0.0, 0.0]}, "notes_on_the_results": {"doubts": ["It has moments in r²SCAN, unlike the bulk in these runs. r²SCAN tends to overestimate a metal's moments, so they may be too large or spurious.", "The methods differ by over half on the largest moment, which is part of their spread.", "Its moments gain only 11 meV, on few k-points, and weren't checked on denser ones, which removed some such gains in other wires."]}, "run_times": ["r²SCAN relaxation of a bulk crystal, in VASP, 2 runs (3 atoms): 66 to 120 s each on 16 vCPUs (AMD EPYC).", "r²SCAN bands of a bulk crystal, in VASP (3 atoms): 1,870 s on 32 vCPUs (AMD EPYC).", "PBEsol relaxation of a bulk crystal, in VASP, 2 runs (3 atoms): 22 to 82 s each on 16 vCPUs (AMD EPYC).", "PBEsol bands of a bulk crystal, in VASP (3 atoms): 636 s on 32 vCPUs (AMD EPYC).", "RPBE relaxation of a bulk crystal, in VASP, 2 runs (3 atoms): 21 to 88 s each on 16 vCPUs (AMD EPYC).", "RPBE bands of a bulk crystal, in VASP (3 atoms): 575 s on 32 vCPUs (AMD EPYC).", "PBEsol bands with spin–orbit coupling of a bulk crystal, in VASP (3 atoms): 6,465 s on 32 vCPUs (AMD EPYC).", "PBEsol relaxation of a wire, in VASP, 2 runs (21 atoms): 232 to 301 s each on 32 vCPUs (AMD EPYC, Intel Xeon).", "r²SCAN relaxation of a wire, in VASP, 2 runs (21 atoms): 465 to 836 s each on 32 vCPUs (AMD EPYC).", "r²SCAN single point of a wire, in VASP, 5 runs (21 atoms): 276 to 924 s each on 32 vCPUs (AMD EPYC, Intel Xeon).", "r²SCAN bands of a wire, in VASP (21 atoms): 3,502 s on 32 vCPUs (AMD EPYC).", "r²SCAN single point of a bulk crystal, in VASP (3 atoms): 212 s on 16 vCPUs (AMD EPYC).", "PBEsol bands of a wire, in VASP (21 atoms): 1,442 s on 32 vCPUs (AMD EPYC).", "PBEsol single point of a wire, in VASP (21 atoms): 216 s on 32 vCPUs (Intel Xeon).", "PBEsol single point of a bulk crystal, in VASP (3 atoms): 112 s on 16 vCPUs (AMD EPYC).", "RPBE bands of a wire, in VASP (21 atoms): 1,941 s on 32 vCPUs (AMD EPYC).", "RPBE single point of a wire, in VASP (21 atoms): 252 s on 32 vCPUs (AMD EPYC).", "RPBE single point of a bulk crystal, in VASP (3 atoms): 114 s on 16 vCPUs (AMD EPYC).", "PBEsol bands with spin–orbit coupling of a wire, in VASP (21 atoms): 2,208 s on 32 vCPUs (Intel Xeon)."]}